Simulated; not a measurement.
{"formula": "La4SnTe3", "space_group": "I4/mmm", "property": "electric field gradients and quadrupole couplings", "method": {"name": "r²SCAN+rVV10", "program": "dft", "known_error": "In our tests on 74 crystals, 83 quadrupole couplings of various elements lay typically 10% from the measured ones, and within 25% four times in five, though small ones can be far off."}, "notes": ["The gradients are for atoms at rest. Vzz is the tensor's principal value of largest size. A coupling is the size of eQVzz/h, for the isotope's tabulated quadrupole moment Q (Stone, IAEA, INDC(NDS)-0833, 2021). A site's number counts its element's sites in the structure's order.", "Spin–orbit coupling is left out, which can move the gradients at and beside Sn and Te. In our tests it moved some heavy elements' by next to nothing, and Bi's in Bi₂Se₃ by over half."], "caution": "Some of these results are doubtful; see the notes after them.", "values": {"sites": {"La1": {"Vzz_1e21_V_per_m2": -7.84, "asymmetry": 0.04, "Vzz_axis": "at right angles to c (towards a neighbouring Sn)", "isotope": "139La", "quadrupole_coupling_size_MHz": 39.1, "highest_NQR_line_MHz": 8.37}, "La2": {"Vzz_1e21_V_per_m2": -3.86, "asymmetry": 0.0, "Vzz_axis": "along c (along its bonds to Sn and Te)", "isotope": "139La", "quadrupole_coupling_size_MHz": 19.2, "highest_NQR_line_MHz": 4.12}, "Sn": {"Vzz_1e21_V_per_m2": -3.76, "asymmetry": 0.0}, "Te1": {"Vzz_1e21_V_per_m2": 4.83, "asymmetry": 0.0}, "Te2": {"Vzz_1e21_V_per_m2": -1.35, "asymmetry": 0.0}}}, "structure": {"cell": {"a": 6.491, "c": 12.998}, "sites": [["La", "4c", 0, 0.5, 0], ["La", "4e", 0, 0, 0.2458], ["Sn", "2a", 0, 0, 0], ["Te", "2b", 0, 0, 0.5], ["Te", "4d", 0, 0.5, 0.25]], "relaxed_in": "r²SCAN+rVV10", "starting_structure": "a calculated one, made by putting other elements into a structure from the Materials Project or the Crystallography Open Database and relaxing it with the learned potential PET-OMat"}, "ground_state": {"method": "r²SCAN+rVV10", "program": "dft", "energy_above_hull_meV_per_atom": 0, "magnetic_order": "none"}, "notes_on_the_results": {"notes": ["At Sn, Te1 and Te2, a coarser mesh of k-points may change the gradient by up to a quarter, or by 0.04 × 10²¹ V/m² where it is small."]}, "run_times": {"this_property": ["r²SCAN+rVV10 single point with electric field gradients, 2 runs (8 atoms): 13 s (800 k-points) and 20 s (1,600 k-points) on 16 vCPUs (AMD EPYC)."]}}